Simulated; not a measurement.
{"reaction": "Si(OMe)3(dmp) → Si(OMe)3 + dmp", "what": "Loss of dmp from (3-dimethylaminopropyl)trimethoxysilane as a radical, in the gas", "ligands": {"OMe": "methoxo", "dmp": "3-dimethylaminopropyl"}, "about": "Each species is calculated as one uncharged molecule in vacuum, in its lowest form found, whatever its form in a real solid, liquid or vapour. Molecules are chosen to fill series, and some have never been made.", "series": ["Loss of X from Si(OMe)3X as a radical, in the gas", "Loss of dmp from Si(dmp)Z3 as a radical, in the gas"], "method": {"program": "The DFT code, in Gaussian basis sets, with all electrons and scalar relativity (X2C).", "structures": "Shapes, conformers and spins were searched with the learned potential OrbMol-v2. The lowest few of each spin were then relaxed in PBE0-D3(BJ), which also gave the harmonic vibrations. That used x2c-TZVPPall on C and H, and the energies' basis on other atoms.", "energies": "Single points on those structures, each with a search for lower electronic states, in x2c-TZVPPall (quadruple zeta from K on) with added diffuse functions, and with no counterpoise correction. Open shells are unrestricted, and so is a singlet where that lowers it. Each species has the spin that is lowest in ωB97M-V, which is the main method. ωB97M(2) is a double hybrid.", "CCSD(T)": "On restricted Hartree–Fock orbitals, in x2c-TZVPPall, plus MP2's change on going to x2c-QZVPPall with added diffuse functions. Hf to Hg instead have cc-pwCVTZ-PP and cc-pwCVQZ-PP, with core potentials. The valence is correlated, with any shells just under it, and the rest is frozen. It isn't extrapolated to a complete basis.", "thermal_terms": "An ideal gas at 1 bar, of rigid rotors with PBE0-D3(BJ)'s unscaled harmonic vibrations. The entropy of modes under about 100 cm⁻¹ is damped by Grimme's formula. Only one conformer counts, so entropies and free energies of floppy molecules are rough. All the methods share these terms, and the spin–orbit shift.", "charges_and_bond_orders": "Intrinsic charges and spin populations come from the DFT code's own form of intrinsic atomic orbitals, and bond orders are Wiberg–Mayer indices in similar orbitals.", "spin_orbit_coupling": "Only degenerate radicals' first-order lowering is counted, from their PBE0 orbitals, or for a free atom from the DFT code's built-in PBE atom."}, "check_against_measurements": "This reaction counts as unchecked, as the check had too few cases like it. On 36 measured main-group bond enthalpies (nearly all to H, halogens or alkyls, and none of them to Ga or In), ωB97M-V is off by a mean of 10 kJ/mol (3.1%), and passes the marks that were set beforehand.", "check_of_the_search": "Of 139 random reactions that were searched again, with 2.5 times the effort and other random starts, 0 of 263 species and 2 of 32 saddles came out over 4 kJ/mol lower. The largest fall in a barrier was 41 kJ/mol (13%). The reaction enthalpies moved by a mean of 0.1 kJ/mol (0.04%). That leaves out 1 whose repeat hadn't ended.", "products_less_reactants": {"enthalpy_at_298_K_kJ_per_mol": {"ωB97M-V": 405.8, "PBE0-D3(BJ)": 376.3, "r²SCAN-D4": 358.3, "ωB97M(2)": 400.4, "CCSD(T)": 395.6}, "agreement": "The 5 values agree on its sign. They span 47 kJ/mol, or 12% of ωB97M-V's.", "its_parts_kJ_per_mol": {"ωB97M-V electronic energy": 420.1, "spin–orbit shift": 0.0, "PBE0-D3(BJ) zero-point energy": -17.9, "heating to 298 K": 3.6}, "PBE0-D3(BJ)_entropy_at_298_K_J_per_mol_K": 223, "ωB97M-V_Gibbs_energy_at_1_bar_kJ_per_mol": {"298 K": 339, "500 K": 293, "700 K": 247}, "D3(BJ)_dispersion's_part_of_PBE0's_value_kJ_per_mol": 27.3}, "the_broken_bond_in_PBE0-D3(BJ)": {"ligand": "dmp", "binds": "by 1 of its 2 possible donor atoms", "distances_Å": {"Si–C": 1.86, "Si–N": 2.948}, "sum_of_those_bonds'_orders": 0.89, "relaxed_force_constant_N_per_m": 295, "ligand's_intrinsic_charge_e": -0.25, "ligand's_Bader_charge_e": -0.67, "electronic_energy_to_part_the_unrelaxed_fragments_kJ_per_mol": 447, "their_relaxation_afterwards_kJ_per_mol": {"the rest": -13, "the ligand": -44}}, "ceilings_on_the_rate": {"method": "A rough ceiling, as no path was searched: the equilibrium constant, times the rate at which the two products would rejoin if every collision of hard spheres 5 Å across did so, and at most kT/h. A barrier to rejoining, a change of spin or the need to line up makes the real rate lower, perhaps by powers of ten. It's the forward rate alone, in the high-pressure limit, so a small molecule at a reactor's pressure can be far slower, and a surface far faster. The rates aren't checked against measurements, and an error of 10 kJ/mol changes one 8-fold at 300 °C. The methods share their entropies, whose error can be tenfold too, and isn't in the spread.", "200 °C": {"log10_of_the_rate_per_s": {"ωB97M-V": -23.3, "PBE0-D3(BJ)": -20.0, "r²SCAN-D4": -18.0, "ωB97M(2)": -22.7, "CCSD(T)": -22.2}, "spread_across_methods_in_powers_of_ten": 5.2, "in_ωB97M-V": {"set_by": "the products' parting", "ΔH_kJ_per_mol": 406, "log10_of_the_prefactor_of_exp(−ΔH/RT)_per_s": 21.5}}, "300 °C": {"log10_of_the_rate_per_s": {"ωB97M-V": -15.5, "PBE0-D3(BJ)": -12.8, "r²SCAN-D4": -11.1, "ωB97M(2)": -15.0, "CCSD(T)": -14.5}, "spread_across_methods_in_powers_of_ten": 4.3, "in_ωB97M-V": {"set_by": "the products' parting", "ΔH_kJ_per_mol": 405, "log10_of_the_prefactor_of_exp(−ΔH/RT)_per_s": 21.5}}, "400 °C": {"log10_of_the_rate_per_s": {"ωB97M-V": -10.0, "PBE0-D3(BJ)": -7.7, "r²SCAN-D4": -6.3, "ωB97M(2)": -9.6, "CCSD(T)": -9.2}, "spread_across_methods_in_powers_of_ten": 3.7, "in_ωB97M-V": {"set_by": "the products' parting", "ΔH_kJ_per_mol": 404, "log10_of_the_prefactor_of_exp(−ΔH/RT)_per_s": 21.4}}}, "species": [{"species": "Si(OMe)3(dmp)", "name": "(3-dimethylaminopropyl)trimethoxysilane", "formula": "C8H21NO3Si", "spin": "singlet", "starts_relaxed": {"by the learned potential": 40, "by DFT, until clearly higher": 4}, "in_PBE0-D3(BJ)": {"bonds_to_the_centre": [{"ligand": "OMe", "count": 1, "distances_Å": {"Si–O": 1.657}, "bond_order": 0.72, "relaxed_force_constant_N_per_m": 404, "ligand's_intrinsic_charge_e": -0.48}, {"ligand": "OMe", "count": 2, "distances_Å": {"Si–O": 1.635}, "bond_order": 0.78, "relaxed_force_constant_N_per_m": 457, "ligand's_intrinsic_charge_e": -0.46}, {"ligand": "dmp", "count": 1, "binds": "by 1 of its 2 possible donor atoms", "distances_Å": {"Si–C": 1.86, "Si–N": 2.948}, "sum_of_those_bonds'_orders": 0.89, "relaxed_force_constant_N_per_m": 295, "ligand's_intrinsic_charge_e": -0.25}], "angles_degrees": {"C–Si–O": [108, 109, 116], "O–Si–O": [102, 107, 114]}, "centre's_charge_e": {"intrinsic": 1.66, "Bader": 3.16}, "dipole_moment_D": 0.36, "highest_filled_level_eV": -6.11, "orbital_gap_eV": 5.91, "zero_point_energy_kJ_per_mol": 780.1, "entropy_at_298_K_J_per_mol_K": 573, "strongest_harmonic_infrared_bands_[cm⁻¹,km/mol]": [[1143, 184], [1150, 235], [1158, 158], [1215, 267], [2949, 262]], "atoms_Å": "Si 0.000 0.000 0.000; C 2.090 0.873 1.460; O 0.713 0.627 1.358; H 2.486 1.362 0.563; H 2.653 -0.053 1.622; H 2.265 1.529 2.316; C -2.124 0.866 1.445; O -1.586 0.124 0.375; H -2.034 1.942 1.270; H -1.628 0.633 2.390; H -3.183 0.616 1.526; C 0.072 2.269 -1.405; O 0.470 0.928 -1.270; H -1.014 2.350 -1.527; H 0.366 2.870 -0.537; H 0.552 2.686 -2.292; C 0.662 -1.721 -0.245; C 0.558 -2.367 -1.622; C -0.882 -2.504 -2.079; N -1.518 -1.210 -2.218; C -1.172 -0.560 -3.459; C -2.947 -1.267 -2.038; H 1.714 -1.674 0.058; H 0.171 -2.354 0.504; H 1.125 -1.779 -2.349; H 1.016 -3.360 -1.608; H -0.939 -3.087 -3.015; H -1.435 -3.068 -1.322; H -0.092 -0.457 -3.549; H -1.598 0.445 -3.478; H -1.550 -1.112 -4.338; H -3.452 -1.873 -2.811; H -3.179 -1.684 -1.058; H -3.360 -0.258 -2.074"}}, {"species": "Si(OMe)3", "name": "trimethoxosilicon", "formula": "C3H9O3Si", "spin": "doublet", "⟨S²⟩_in_ωB97M-V": 0.751, "starts_relaxed": {"by the learned potential": 32, "by DFT, until clearly higher": 2}, "in_PBE0-D3(BJ)": {"bonds_to_the_centre": [{"ligand": "OMe", "count": 3, "distances_Å": {"Si–O": 1.635}, "bond_order": 0.82, "relaxed_force_constant_N_per_m": 456, "ligand's_intrinsic_charge_e": -0.45}], "angles_degrees": {"O–Si–O": [108]}, "centre's_charge_e": {"intrinsic": 1.34, "Bader": 2.45}, "centre's_intrinsic_spin_population": 0.73, "dipole_moment_D": 0.55, "highest_filled_level_eV": -5.62, "orbital_gap_eV": 3.81, "zero_point_energy_kJ_per_mol": 335.6, "entropy_at_298_K_J_per_mol_K": 427, "strongest_harmonic_infrared_bands_[cm⁻¹,km/mol]": [[823, 181], [1141, 726], [1209, 246], [3029, 204], [3098, 80]], "atoms_Å": "Si 0.000 0.000 0.000; C 1.445 -1.307 1.879; O 1.193 -0.985 0.527; H 1.682 -0.411 2.458; H 2.299 -1.983 1.908; H 0.588 -1.808 2.337; C 0.248 -0.805 -2.572; O 0.193 0.224 -1.608; H 0.373 -0.341 -3.551; H 1.093 -1.473 -2.386; H -0.674 -1.394 -2.581; C -0.594 2.602 0.453; O 0.165 1.447 0.743; H -0.453 2.915 -0.584; H -1.661 2.433 0.629; H -0.255 3.400 1.113"}}, {"species": "dmp", "name": "3-dimethylaminopropyl radical", "formula": "C5H12N", "smiles": "[CH2]CCN(C)C", "spin": "doublet", "⟨S²⟩_in_ωB97M-V": 0.753}], "run_times": ["search over shapes, conformers and spins, with the learned potential OrbMol-v2, 3 runs (16 to 34 atoms): 28 to 287 s each on 4 vCPUs (AMD EPYC).", "PBE0-D3(BJ) relaxations and vibrations, in the DFT code (34 atoms): 354 s on 16 vCPUs (AMD EPYC).", "single points in four functionals, with PBE0's charges and bond orders, in the DFT code (34 atoms): 189 s on 16 vCPUs (AMD EPYC).", "PBE0-D3(BJ) relaxations and vibrations, in the DFT code, 2 runs (16 to 18 atoms): 60 to 72 s each on 8 vCPUs (AMD EPYC).", "single points in four functionals, with PBE0's charges and bond orders, in the DFT code, 2 runs (16 to 18 atoms): 38 to 45 s each on 8 vCPUs (AMD EPYC).", "CCSD(T) in a triple-zeta basis, and MP2 in a quadruple-zeta one, in the DFT code (34 atoms): 54 s on one H200.", "CCSD(T) in a triple-zeta basis, and MP2 in a quadruple-zeta one, in the DFT code, 2 runs (16 to 18 atoms): 506 to 532 s each on 16 vCPUs (AMD EPYC).", "PBE0-D3(BJ) single points of the two unrelaxed fragments, in the DFT code (16 atoms): 9 s on 8 vCPUs (AMD EPYC)."]}